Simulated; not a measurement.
{"material": "amorphous Sb₃₃Ge₅Te₆₂", "nominal_atomic_percent": {"Ge": 5.0, "Sb": 33.0, "Te": 62.0}, "how_its_cells_were_made": "A learned potential (a NEP) cooled 6 melts of about 100 atoms (starting temperature 1200 K) at 2.1 K/ps, under 0.3 GPa, and another, PET-MAD, annealed them. VASP, in r²SCAN+rVV10 without spin, then relaxed each glass's atoms and volume at 0 K. The melts were cooled under a load, which was chosen to bring six trial glasses near their measured densities. So fast a quench leaves more disorder than a real glass has, and the composition may really crystallise or unmix.", "cell": "Number 5 of 6. One cell's values scatter about the glass's.", "atoms_in_the_cell": {"Ge": 5, "Sb": 32, "Te": 61}, "structure": {"method": "A learned potential's quench, last relaxed in r²SCAN+rVV10 by our DFT code.", "cubic_cell_side_angstrom": 15.112, "positions_angstrom": {"Ge": [[14.1, 11.92, 4.93], [14.72, 9.16, 1.4], [12.36, 4.13, 1.35], [14.21, 0.0, 10.73], [13.83, 7.35, 7.18]], "Sb": [[11.14, 13.92, 8.01], [7.13, 4.93, 11.58], [8.18, 0.3, 0.93], [9.9, 4.99, 6.57], [12.05, 6.68, 13.82], [1.07, 1.34, 1.32], [11.19, 6.13, 9.88], [15.05, 3.62, 10.16], [0.82, 7.42, 12.45], [3.31, 8.28, 8.43], [8.36, 6.05, 2.99], [6.29, 1.54, 8.43], [11.7, 12.88, 1.7], [2.69, 12.19, 6.29], [13.2, 4.24, 4.01], [2.55, 14.52, 2.98], [7.79, 2.18, 4.66], [10.41, 12.05, 4.18], [2.86, 4.75, 14.36], [5.3, 14.71, 1.06], [7.84, 11.29, 0.63], [2.52, 14.91, 12.17], [5.81, 14.51, 5.58], [2.08, 11.11, 14.22], [2.04, 5.31, 5.69], [6.57, 0.54, 12.38], [7.09, 8.75, 10.45], [13.37, 11.49, 10.94], [6.71, 9.78, 6.18], [10.07, 1.84, 10.75], [11.01, 9.82, 7.62], [5.37, 8.82, 2.38]], "Te": [[1.74, 2.16, 8.33], [13.39, 7.99, 10.17], [4.4, 1.42, 14.26], [2.41, 10.63, 1.84], [10.38, 2.32, 5.75], [4.65, 8.05, 5.26], [8.75, 2.48, 13.16], [13.7, 0.62, 2.51], [4.26, 1.34, 4.15], [8.63, 8.06, 7.48], [14.25, 5.42, 0.04], [12.12, 9.83, 4.92], [4.81, 13.01, 11.8], [5.08, 12.34, 14.52], [8.71, 11.58, 11.37], [5.79, 6.4, 9.43], [4.45, 14.47, 8.13], [10.19, 5.17, 0.22], [8.9, 13.04, 13.73], [7.04, 4.93, 5.35], [11.96, 14.16, 5.23], [14.65, 6.69, 4.37], [8.64, 3.86, 9.36], [2.43, 9.31, 10.97], [0.95, 14.27, 5.35], [1.07, 13.75, 14.33], [10.78, 10.64, 0.12], [5.2, 8.96, 12.68], [0.76, 2.8, 5.52], [3.89, 3.8, 7.69], [5.24, 10.51, 8.6], [10.93, 6.3, 4.28], [10.98, 9.92, 11.17], [8.17, 14.92, 9.82], [5.02, 2.34, 10.81], [8.14, 8.91, 3.29], [13.27, 12.09, 8.13], [4.77, 12.23, 4.3], [1.0, 13.42, 10.14], [0.96, 9.94, 7.98], [15.09, 1.78, 12.42], [14.33, 11.87, 2.14], [14.59, 9.87, 13.89], [2.46, 5.04, 11.58], [12.7, 4.84, 7.62], [9.03, 7.03, 12.07], [0.89, 3.85, 2.69], [12.03, 1.65, 0.57], [12.15, 13.89, 11.78], [7.96, 2.93, 1.96], [0.96, 6.16, 8.17], [11.93, 8.46, 1.35], [5.67, 5.18, 14.68], [13.45, 1.45, 8.72], [1.17, 10.05, 5.12], [5.1, 5.99, 2.17], [8.2, 14.23, 3.45], [2.32, 7.47, 14.88], [9.13, 11.93, 7.57], [12.17, 4.37, 11.83], [7.09, 8.71, 14.78]]}}, "density": {"method": "The volume that VASP's r²SCAN+rVV10 gave after the learned potential's quench.", "known_error": "It was about 4% under the measured density in 32 chalcogenide glasses and films.", "g_per_cm3": 5.79}, "thermal_conductivity": {"method": "Calculated by the harmonic theory of Allen and Feldman, in r²SCAN+rVV10 without spin, by our plane-wave PAW DFT code. That relaxed the cell's atoms again at its volume, to 0.003 eV/Å, and found its force constants by perturbation theory, at 300 eV and Γ. They were interpolated to 4×4×4 wavevectors, with the long-ranged forces of the Born charges. A mode's diffusivity sums its couplings to the others by the heat flux, and we gave that sum's delta function a Gaussian's standard deviation of 0.27 meV, which is four spacings of the lower half of the modes. The modes have Bose–Einstein statistics, and the structure is frozen at every temperature. Anharmonicity, the long free paths of sound waves, any electrons' heat and a film's interfaces are left out.", "known_error": "It usually reads low, and it failed its check on changes. For about 35 chalcogenide glasses and films at room temperature, it gave a median of about 0.75 of the measured value, and 0.6 to 1.15 for eight in ten. Most bulk selenides read about 0.7, as did Ge₂Sb₂Te₅, the best-measured film, while one laboratory's films and two Te-rich glasses mostly read high. It followed the changes among bulk Ge–Ga–Se glasses, but among like tellurides it did worse than assuming none. Other temperatures are unchecked, and many such glasses soften or crystallise below 600 K.", "at_300_k_w_per_m_k": 0.159, "along_x_y_and_z_at_300_k_w_per_m_k": [0.167, 0.15, 0.16], "by_temperature_w_per_m_k": {"100 K": 0.148, "150 K": 0.155, "200 K": 0.157, "250 K": 0.158, "300 K": 0.159, "400 K": 0.159, "500 K": 0.16, "600 K": 0.16}}, "dielectric_response": {"method": "Perturbation theory in r²SCAN+rVV10 by our DFT code, on one shifted k-point, with the ions' part from the harmonic modes at Γ. One soft mode can dominate that part in a cell.", "known_error": "These weren't checked against measurements, and defect levels in a quenched cell's gap can inflate them. In 99 chalcogenide cells the electronic constant was a median 6% above that of a method in VASP, and the static one 9%. In this cell, the program warned that the k-points may be too few for this response.", "electronic_dielectric_constant": 19.8, "static_dielectric_constant": 57.8, "mean_born_charges_e": {"Ge": 2.65, "Sb": 3.44, "Te": -2.02}}, "notes_on_the_results": {"remarks": ["6 of the 6 melts showed Bragg peaks at first, and ended amorphous only when cooled again, faster."]}, "run_times": ["r²SCAN+rVV10 relaxation, perturbation theory with a field and Allen–Feldman sums in our DFT code (98 atoms): 2,784 s on 16 vCPUs (AMD EPYC)."]}